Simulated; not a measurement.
{"formula": "Mg5ZnO6", "space_group": "C2/m", "property": "lattice thermal conductivity", "of": {"temperature_K": 600}, "method": {"name": "the phonons' Boltzmann equation with three-phonon, four-phonon and isotope scattering, and wave-like tunnelling between branches, on forces from r²SCAN", "program": "The DFT code, phono3py 4.13 and FourPhonon 1.3, with our own scripts for the force constants", "known_error": "In our test of r²SCAN near 300 K on 44 crystals that are bonded in three dimensions, it lay typically 13% above single crystals' measured values and 50% above polycrystals', and one in ten was off by a factor of 2."}, "notes": ["Mg and Zn are ordered here on sites with like surroundings, over which a real sample may mix them at random. The conductivity is the ordered model's. Scattering by disorder is left out, so the disordered alloy's may be several times lower, above all where it mixes unlike masses.", "The conductivity is a mean over directions, for the perfect lattice as it is at 0 K, whether or not that survives to this temperature.", "The force constants were fitted to the forces in 118 randomly displaced supercells, with Born charges found by perturbation theory with r²SCAN.", "The strongest bonds set the cubic forces' share, which says little of a loosely held atom.", "The carriers' medians are weighted by the heat that each mode carries, and that of the free path needn't be the product of the other two. These medians follow whichever modes still carry the heat, so more scattering can raise them.", "Branches are counted from the lowest at each wavevector.", "The phonons' mesh has 810 wavevectors, and a listed mode's share of the heat is that of all its equivalent wavevectors together. The modes nearest Γ also stand for the longer waves that the mesh misses, so their shares, and those of the lowest frequencies, depend on the mesh. The four-phonon rates are sampled at random, so the lifetime and share of a mode that is scattered mostly that way can be far off.", "Tunnelling between branches is in the conductivity, and is left out of the shares of the heat and of the medians.", "The grains' walls are taken to scatter every phonon. The values by axis within one grain have the bulk crystal's tunnelling.", "This cell is nearly made up of copies of a smaller one, whose branches it folds together, so tunnelling's share isn't settled. In our test, on structures that a learned potential relaxed and with its forces, practically pure MgO, Si and AlN in cells of 16 to 64 atoms got 11 to 25% less conductivity than in their own cells, and up to 22% of it counted as tunnelling, against under 1%.", "An element's sites are numbered in the order in which the structure lists them.", "Wavevectors q are in the reciprocal axes of the conventional cell.", "The remaining notes are on the crystal's structure and ground state.", "The gap in r²SCAN is typically 20 to 30% too narrow, by our tests."], "values": {"conductivity_W_per_m_K": 8.7, "conductivity_by_axis_W_per_m_K": {"a": 9.0, "b": 8.6, "c": 8.9}, "principal_conductivities_W_per_m_K": [8.4, 8.6, 9.2], "isotopically_pure_conductivity_W_per_m_K": 8.9, "conductivity_in_100_nm_grains_W_per_m_K": 6.2, "conductivity_by_axis_within_one_100_nm_grain_W_per_m_K": {"a": 6.5, "b": 5.8, "c": 6.3}, "frequency_below_which_heat_is_carried_in_100_nm_grains_cm-1": {"50%": 195, "90%": 455}, "percent_of_heat_by_the_lowest_three_branches_in_100_nm_grains": 50, "lattice_thermal_diffusivity_mm2_per_s": 2.1, "isochoric_heat_capacity_MJ_per_m3_K": 4.11, "heat_carriers": {"median_free_path_nm": 23, "median_speed_km_per_s": 5.2, "median_lifetime_ps": 4.2, "percent_of_heat_capacity_that_carries_half_the_heat": 0.43}, "frequency_below_which_heat_is_carried_cm-1": {"50%": 101, "90%": 416}, "percent_of_heat_by_frequency_cm-1": {"0 to 50": 9, "50 to 100": 41, "100 to 150": 15, "150 to 200": 1, "200 to 250": 5, "250 to 300": 7, "300 to 350": 7, "350 to 400": 3, "400 to 450": 4, "450 to 500": 4, "over 500": 3}, "percent_of_heat_by_branch": {"1": 13, "2": 36, "3": 17, "4": 1, "5": 2, "6": 3, "7 to 36": 28}, "modes_that_carry_the_most_heat": [{"branch": 2, "at": "q = (0, 1/5, 0)", "equivalent_wavevectors": 2, "frequency_cm-1": 43, "speed_km_per_s": 5.7, "lifetime_ps": 93, "percent_of_heat": 6.9}, {"branch": 2, "at": "q = (1/9, 0, −1/9)", "equivalent_wavevectors": 2, "frequency_cm-1": 51, "speed_km_per_s": 5.7, "lifetime_ps": 56, "percent_of_heat": 4.0}, {"branch": 1, "at": "q = (1/9, 0, −1/9)", "equivalent_wavevectors": 2, "frequency_cm-1": 51, "speed_km_per_s": 5.6, "lifetime_ps": 55, "percent_of_heat": 3.9}, {"branch": 2, "at": "q = (0, 1/5, 1/9)", "equivalent_wavevectors": 4, "frequency_cm-1": 62, "speed_km_per_s": 5.6, "lifetime_ps": 33, "percent_of_heat": 3.9}, {"branch": 2, "at": "q = (1/9, 1/5, 0)", "equivalent_wavevectors": 4, "frequency_cm-1": 61, "speed_km_per_s": 5.6, "lifetime_ps": 33, "percent_of_heat": 3.9}, {"branch": 3, "at": "q = (0, 0, 1/9)", "equivalent_wavevectors": 2, "frequency_cm-1": 70, "speed_km_per_s": 9.0, "lifetime_ps": 19, "percent_of_heat": 3.4}, {"branch": 3, "at": "q = (1/9, 0, 0)", "equivalent_wavevectors": 2, "frequency_cm-1": 70, "speed_km_per_s": 9.0, "lifetime_ps": 18, "percent_of_heat": 3.2}, {"branch": 3, "at": "q = (0, 1/5, 0)", "equivalent_wavevectors": 2, "frequency_cm-1": 67, "speed_km_per_s": 8.8, "lifetime_ps": 12, "percent_of_heat": 2.1}], "heat_capacity_weighted_anharmonic_linewidth_percent_of_frequency": 3.1, "cubic_forces_at_classical_thermal_displacements_percent_of_harmonic": 18, "four_phonon_percent_of_heat_carrying_phonons_scattering": 16, "tunnelling_percent_of_conductivity": null}, "structure": {"cell": {"a": 5.164, "b": 8.94, "c": 5.163, "beta": 109.51}, "sites": [["Mg", "2a", 0, 0, 0], ["Mg", "4g", 0, 0.3346, 0], ["Mg", "4h", 0, 0.1669, 0.5], ["Zn", "2d", 0, 0.5, 0.5], ["O", "4i", 0.2467, 0, 0.7535], ["O", "8j", 0.2472, 0.1687, 0.2479]], "relaxed_in": "r²SCAN", "starting_structure": "a calculated one from the Alexandria database"}, "ground_state": {"method": "r²SCAN", "program": "dft", "energy_above_hull_meV_per_atom": 15, "magnetic_order": "none"}, "notes_on_the_results": {"notes": ["The direction of the lowest principal value lies 28° from the normal to a and b.", "The conductivity would be 19% higher without four-phonon scattering, and unchanged in the relaxation-time approximation.", "Our own correction for the longest sound waves, which phono3py's mesh samples poorly, gives 14% of the conductivity.", "Tunnelling isn't calculated again for the mean values without four-phonon scattering, with one isotope of each element and in grains, but is held at 1.2 W/(m K).", "By the fitted force constants, the lowest optical mode at Γ is 185 cm⁻¹, with 70% of its kinetic energy on Zn and 21% on Mg (12% on Mg3); and the lowest mode of the waves that double the cell, at q = (0, 0, 1/2), is 138 cm⁻¹, moving the atoms mostly along a, with 73% of its kinetic energy on Zn and 18% on Mg (18% on Mg3).", "A separate calculation of its harmonic spectrum, by frozen waves, found no imaginary mode at its own wavevectors."]}, "run_times": {"this_property": ["Drawing of randomly displaced supercells: 2 s on 4 vCPUs (AMD EPYC).", "r²SCAN single point, 100 runs: from 8 s (36 atoms, 2×2×2 k-mesh) to 31 s (60 atoms, 2×2×2 k-mesh) on 4 vCPUs (AMD EPYC), summing to 33 min.", "r²SCAN single point, 22 runs: from 8 s (60 atoms, 9 k-points) to 14 s (60 atoms, 12 k-points) on 16 vCPUs, summing to 3.9 min.", "r²SCAN DFPT permittivity and Born charges with their ground state (12 atoms, 84 k-points, further k-points of its own for the field's response): 10 s on 16 vCPUs (AMD EPYC).", "phono3py and FourPhonon, phonon Boltzmann transport with three-phonon scattering and randomly sampled four-phonon processes, after a fit of force constants to given forces (12 atoms, 810 three-phonon q-points): 6.8 min on 16 vCPUs (AMD EPYC).", "Together these used 5.1 vCPU-hours."]}}